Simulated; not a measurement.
{"formula": "Mn2TiSnO6", "space_group": "R3", "property": "orbital make-up of the electronic states", "method": {"name": "r²SCAN+U (U = 1.7 eV on Mn and 1.4 eV on Ti), with Löwdin's projections of the states", "program": "our DFT code", "known_error": "In our tests on eleven compounds of Cr to Ni, VASP's U, which acts on other orbitals than our DFT code's, gave the d states 1 to 9 points more of the valence edge, in one made the lowest empty state another band's, and moved the d states' centre up by up to 0.4 eV and the anion's p down by up to 0.6 in the five where those were compared, while another choice of orbitals often changes a share by 10 to 60% of itself."}, "notes": ["Our DFT code projects the states on free atoms' orbitals, made orthogonal by Löwdin's method, and our own script averages over energy, so counts and shares are approximate.", "A shell's centre is the mean energy of the middle 80% of its filled states, over all its element's atoms, and its marks are the means around their 10% and 90% points. Its count includes its share of the bonds, so a formally empty shell has one too.", "What a shell has below the lowest energy that is counted, as in the 2s bands of N, O and F, is left out, so its count can be short.", "Energies are from the valence-band top, and states are counted down to −12 eV, or −17 for Sn 5s. A shell may have gaps between its marks, so its centre is a mean and needn't be a level. Weight in a distant band can pull a mark far out, and the centre too.", "The U lowers the filled states of the shell that it acts on and raises the empty ones, so these figures depend on its size.", "The shares of the highest filled and the lowest empty state are means over any states that are degenerate with them. Those within 0.3 eV can differ, since a flatter band nearby can outweigh that state.", "The rest of the states lies in shells that aren't named, such as most elements' outer s, or in no orbital, as between the atoms. Most metals' empty p shells aren't projected on, so their neighbours' counts and shares take in part of that weight.", "These states are calculated without spin–orbit coupling, which would split Sn 5p.", "The remaining notes are on the crystal's structure and ground state.", "In our tests on oxides of divalent Mn or Ni, the gap in r²SCAN with a U was mostly too narrow, by up to 1.8 eV.", "r²SCAN+U can choose the wrong magnetic order, or give one to a crystal that really has none."], "values": {"filled_shells": {"Mn 3d": {"electrons_per_atom": 5.2, "centre_eV": -2.25, "lower_mark_eV": -4.7, "upper_mark_eV": -0.3}, "Ti 3d": {"electrons_per_atom": 1.9, "centre_eV": -4.3, "lower_mark_eV": -6.0, "upper_mark_eV": -1.8}, "Sn 5s": {"electrons_per_atom": 0.6, "centre_eV": -7.68, "lower_mark_eV": -7.9, "upper_mark_eV": -5.4}, "Sn 5p": {"electrons_per_atom": 0.9, "centre_eV": -5.28, "lower_mark_eV": -6.0, "upper_mark_eV": -3.0}, "O 2p": {"electrons_per_atom": 5.1, "centre_eV": -3.55, "lower_mark_eV": -5.9, "upper_mark_eV": -1.4}}, "shares_within_0.3_eV_of_the_valence_band_top_percent": {"Mn 3d": 50, "O 2p": 46, "Ti 3d": 2, "the rest": 3}, "shares_within_0.3_eV_of_the_conduction_band_bottom_percent": {"Ti 3d": 73, "O 2p": 11, "Sn 5s": 8, "Mn 3d": 2, "Sn 5p": 1, "the rest": 5}, "shares_of_the_highest_filled_state_percent": {"O 2p": 52, "Mn 3d": 45, "Ti 3d": 1, "the rest": 2}, "shares_of_the_lowest_empty_state_percent": {"Ti 3d": 70, "Sn 5s": 13, "O 2p": 7, "Mn 3d": 3, "the rest": 6}}, "structure": {"cell": {"a": 5.305, "c": 13.85}, "sites": [["Mn", "3a", 0, 0, 0], ["Mn", "3a", 0, 0, 0.4954], ["Ti", "3a", 0, 0, 0.219], ["Sn", "3a", 0, 0, 0.7173], ["O", "9b", 0.0514, 0.7131, 0.2862], ["O", "9b", 0.058, 0.3586, 0.7883]], "relaxed_in": "r²SCAN+U (U = 1.7 eV on Mn and 1.4 eV on Ti)", "starting_structure": "a calculated one from the Alexandria database"}, "ground_state": {"method": "r²SCAN+U", "program": "our DFT code", "energy_above_hull_meV_per_atom": 39, "magnetic_order": "ferrimagnetic"}, "notes_on_the_results": {"notes": ["The remaining notes are on the crystal's structure and ground state.", "Its opposed Mn moments are equal, as in an antiferromagnet, and it counts as ferrimagnetic only because no symmetry relates their sites."]}, "run_times": {"this_property": ["Our DFT code, r²SCAN+U single point with density of states (10 atoms, 6×6×6 k-mesh, 13×13×13 k-mesh for the density of states, spin-polarised): 54 s on 16 vCPUs (AMD EPYC)."]}}